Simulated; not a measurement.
{"material": "amorphous Sc₀.₆Ti₀.₄O₁.₂₄N₀.₃₁ on GaN", "family": "amorphous insulators on GaN and silicon carbide", "design": {"channel": "GaN", "host": "Sc", "guest": "Ti", "share": 0.4, "nitrogen": 0.2}, "what": "one periodic stack of amorphous Sc₀.₆Ti₀.₄O₁.₂₄N₀.₃₁ and GaN(0001), with two interfaces", "formula": "Ga120Sc27Ti18H18N135O63", "method": "Quenched from the melt with the learned potential PET-MAD, and partly relaxed in r²SCAN with the channel's inner planes held. The barriers use this stack's line-up, HSE06 edges for the channel, and dielectric-dependent PBE0 edges for the vibrating glass. The channel is two mirrored halves, whose backs are capped with hydrogen and face each other across a gap.", "check_against_measurements": {"summary": "Barriers for holes were compared with 18 photoemission values from three groups, mostly of simple oxides on GaN. A change of insulator within one group's values was 0.63 eV off, against 1.03 eV for predicting no change, but among the metal oxides alone it was hardly better than predicting no change. Barriers for electrons failed the same check (1.6 eV off, no better than no change), and oxynitrides, the interface's own dipole and the other properties are unchecked.", "properties": {"barrier for holes": {"bar": "missed, with an error in a change of 0.63 eV, where 0.5 was allowed and predicting no change gives 1.03", "least_change_taken_as_resolved": "0.65 eV"}}, "failed": {"barrier for electrons": "an error in a change of 1.63 eV, against a bar of 0.50 and 1.60 for predicting no change"}}, "known_limit": "Against 12 measured cases on GaN and SiC, ten of this method's conduction edges were within about 0.8 eV, as often high as low. MgO's was about 3 eV too low, and that of an oxide of Al and Ti 1.5 eV too high. So a change in the barrier for electrons between insulators was no better than predicting none.", "caveats": ["By our own rule, a cell is partly crystallised if its cations' strongest Bragg peak is over half a perfect crystal's. Glassy ones have 0.15 to 0.4 of it, and some lie between.", "The hybrid's gaps of these glasses can miss those of real films by about 2 eV either way. Silica's is 9.9 eV against a measured 8.9 (Afanas'ev and Stesmans, 2000), and MgO's barriers on GaN are 2.3 eV for holes and 0.1 for electrons, against a measured 1.2 and 2.8 (Supardan and colleagues, 2019)."], "quench_ps": 13.8, "partly_crystallised": false, "strongest_bragg_peak_of_the_cations": 0.342, "barriers_ev": {"electrons": 0.525, "holes": 0.341}, "r2scan_gap_at_one_k_point_ev": 2.423, "largest_force_left_ev_angstrom": 0.074, "structure_from_learned_potential": {"lattice_angstrom": [[9.567, 5.524, 0.0], [-9.567, 5.524, 0.0], [0.0, 0.0, 45.465]], "sites_fractional": [["Ga", 0.0023, 0.5007, 0.6146], ["Ga", 0.1716, 0.8377, 0.6129], ["Ga", 0.0067, 0.9997, 0.6185], ["Ga", 0.1709, 0.3365, 0.6162], ["Ga", 0.3416, 0.6693, 0.6177], ["Ga", 0.3351, 0.1673, 0.6194], ["Ga", 0.5016, 0.5, 0.6168], ["Ga", 0.669, 0.8332, 0.6169], ["Ga", 0.5029, 0.0012, 0.6185], ["Ga", 0.6702, 0.3391, 0.6169], ["Ga", 0.8358, 0.6678, 0.616], ["Ga", 0.8414, 0.1696, 0.6173], ["N", 0.173, 0.6678, 0.6029], ["N", 0.3418, 0.0063, 0.6026], ["N", 0.1685, 0.167, 0.6034], ["N", 0.3372, 0.5032, 0.6024], ["N", 0.5049, 0.8375, 0.6034], ["N", 0.5007, 0.3329, 0.6037], ["N", 0.6678, 0.6663, 0.6025], ["N", 0.8385, 0.0004, 0.6045], ["N", 0.6708, 0.1688, 0.6044], ["N", 0.8365, 0.5022, 0.602], ["N", 0.0017, 0.8339, 0.6019], ["N", 0.0035, 0.335, 0.602], ["Ga", 0.168, 0.6665, 0.5596], ["Ga", 0.3359, 0.0024, 0.5599], ["Ga", 0.1669, 0.1662, 0.5605], ["Ga", 0.3338, 0.5006, 0.5599], ["Ga", 0.5005, 0.8341, 0.5602], ["Ga", 0.4995, 0.3328, 0.5604], ["Ga", 0.6664, 0.6663, 0.5598], ["Ga", 0.8345, 0.0, 0.5606], ["Ga", 0.667, 0.1667, 0.5607], ["Ga", 0.8334, 0.5002, 0.5594], ["Ga", 0.9995, 0.8337, 0.5594], ["Ga", 0.0004, 0.3331, 0.5595], ["N", 0.0, 0.5, 0.5459], ["N", 0.1667, 0.8333, 0.5459], ["N", 0.0, 0.0, 0.5459], ["N", 0.1667, 0.3333, 0.5459], ["N", 0.3333, 0.6667, 0.5459], ["N", 0.3333, 0.1667, 0.5459], ["N", 0.5, 0.5, 0.5459], ["N", 0.6667, 0.8333, 0.5459], ["N", 0.5, 0.0, 0.5459], ["N", 0.6667, 0.3333, 0.5459], ["N", 0.8333, 0.6667, 0.5459], ["N", 0.8333, 0.1667, 0.5459], ["Ga", 0.0, 0.5, 0.5029], ["Ga", 0.1667, 0.8333, 0.5029], ["Ga", 0.0, 0.0, 0.5029], ["Ga", 0.1667, 0.3333, 0.5029], ["Ga", 0.3333, 0.6667, 0.5029], ["Ga", 0.3333, 0.1667, 0.5029], ["Ga", 0.5, 0.5, 0.5029], ["Ga", 0.6667, 0.8333, 0.5029], ["Ga", 0.5, 0.0, 0.5029], ["Ga", 0.6667, 0.3333, 0.5029], ["Ga", 0.8333, 0.6667, 0.5029], ["Ga", 0.8333, 0.1667, 0.5029], ["N", 0.1667, 0.6667, 0.4888], ["N", 0.3333, 1.0, 0.4888], ["N", 0.1667, 0.1667, 0.4888], ["N", 0.3333, 0.5, 0.4888], ["N", 0.5, 0.8333, 0.4888], ["N", 0.5, 0.3333, 0.4888], ["N", 0.6667, 0.6667, 0.4888], ["N", 0.8333, 1.0, 0.4888], ["N", 0.6667, 0.1667, 0.4888], ["N", 0.8333, 0.5, 0.4888], ["N", 0.0, 0.8333, 0.4888], ["N", 1.0, 0.3333, 0.4888], ["Ga", 0.1667, 0.6667, 0.4458], ["Ga", 0.3333, 1.0, 0.4458], ["Ga", 0.1667, 0.1667, 0.4458], ["Ga", 0.3333, 0.5, 0.4458], ["Ga", 0.5, 0.8333, 0.4458], ["Ga", 0.5, 0.3333, 0.4458], ["Ga", 0.6667, 0.6667, 0.4458], ["Ga", 0.8333, 1.0, 0.4458], ["Ga", 0.6667, 0.1667, 0.4458], ["Ga", 0.8333, 0.5, 0.4458], ["Ga", 0.0, 0.8333, 0.4458], ["Ga", 1.0, 0.3333, 0.4458], ["N", 0.0, 0.5, 0.4317], ["N", 0.1667, 0.8333, 0.4317], ["N", 0.0, 0.0, 0.4317], ["N", 0.1667, 0.3333, 0.4317], ["N", 0.3333, 0.6667, 0.4317], ["N", 0.3333, 0.1667, 0.4317], ["N", 0.5, 0.5, 0.4317], ["N", 0.6667, 0.8333, 0.4317], ["N", 0.5, 0.0, 0.4317], ["N", 0.6667, 0.3333, 0.4317], ["N", 0.8333, 0.6667, 0.4317], ["N", 0.8333, 0.1667, 0.4317], ["Ga", 0.0, 0.5, 0.3886], ["Ga", 0.1667, 0.8333, 0.3886], ["Ga", 0.0, 0.0, 0.3886], ["Ga", 0.1667, 0.3333, 0.3886], ["Ga", 0.3333, 0.6667, 0.3886], ["Ga", 0.3333, 0.1667, 0.3886], ["Ga", 0.5, 0.5, 0.3886], ["Ga", 0.6667, 0.8333, 0.3886], ["Ga", 0.5, 0.0, 0.3886], ["Ga", 0.6667, 0.3333, 0.3886], ["Ga", 0.8333, 0.6667, 0.3886], ["Ga", 0.8333, 0.1667, 0.3886], ["N", 0.1667, 0.6667, 0.3745], ["N", 0.3333, 1.0, 0.3745], ["N", 0.1667, 0.1667, 0.3745], ["N", 0.3333, 0.5, 0.3745], ["N", 0.5, 0.8333, 0.3745], ["N", 0.5, 0.3333, 0.3745], ["N", 0.6667, 0.6667, 0.3745], ["N", 0.8333, 1.0, 0.3745], ["N", 0.6667, 0.1667, 0.3745], ["N", 0.8333, 0.5, 0.3745], ["N", 0.0, 0.8333, 0.3745], ["N", 1.0, 0.3333, 0.3745], ["H", 0.3333, 1.0, 0.3521], ["H", 0.1667, 0.1667, 0.3521], ["H", 0.3333, 0.5, 0.3521], ["H", 0.5, 0.8333, 0.3521], ["H", 0.6667, 0.6667, 0.3521], ["H", 0.6667, 0.1667, 0.3521], ["H", 0.8333, 0.5, 0.3521], ["H", 0.0, 0.8333, 0.3521], ["H", 1.0, 0.3333, 0.3521], ["Ga", 0.9969, 0.4963, 0.0015], ["Ga", 0.164, 0.8293, 0.9977], ["Ga", 0.9972, 0.9954, 0.9984], ["Ga", 0.1654, 0.3304, 0.999], ["Ga", 0.3313, 0.6651, 0.0001], ["Ga", 0.3294, 0.1616, 0.9995], ["Ga", 0.4949, 0.4958, 0.0027], ["Ga", 0.6637, 0.8318, 0.0023], ["Ga", 0.4971, 0.9944, 0.9983], ["Ga", 0.6623, 0.329, 0.0007], ["Ga", 0.8311, 0.6611, 0.0004], ["Ga", 0.8314, 0.1618, 0.9999], ["N", 0.1654, 0.6649, 0.0145], ["N", 0.3312, 0.9961, 0.0128], ["N", 0.1627, 0.1618, 0.0133], ["N", 0.3287, 0.4979, 0.0147], ["N", 0.4964, 0.8301, 0.0149], ["N", 0.495, 0.3275, 0.0149], ["N", 0.6653, 0.6637, 0.0147], ["N", 0.8335, 0.9969, 0.0143], ["N", 0.6637, 0.1619, 0.0131], ["N", 0.8289, 0.4954, 0.0148], ["N", 0.9973, 0.8301, 0.0133], ["N", 0.9981, 0.3285, 0.0143], ["Ga", 0.1669, 0.6671, 0.057], ["Ga", 0.333, 0.9992, 0.0562], ["Ga", 0.1661, 0.1661, 0.0565], ["Ga", 0.3321, 0.4999, 0.0573], ["Ga", 0.499, 0.833, 0.0573], ["Ga", 0.4992, 0.332, 0.0575], ["Ga", 0.6671, 0.6664, 0.0575], ["Ga", 0.8344, 0.0001, 0.0572], ["Ga", 0.6662, 0.1656, 0.0566], ["Ga", 0.8328, 0.4996, 0.0575], ["Ga", 0.0002, 0.8334, 0.0565], ["Ga", 0.0002, 0.3326, 0.057], ["N", 0.0, 0.5, 0.0712], ["N", 0.1667, 0.8333, 0.0712], ["N", 0.0, 0.0, 0.0712], ["N", 0.1667, 0.3333, 0.0712], ["N", 0.3333, 0.6667, 0.0712], ["N", 0.3333, 0.1667, 0.0712], ["N", 0.5, 0.5, 0.0712], ["N", 0.6667, 0.8333, 0.0712], ["N", 0.5, 0.0, 0.0712], ["N", 0.6667, 0.3333, 0.0712], ["N", 0.8333, 0.6667, 0.0712], ["N", 0.8333, 0.1667, 0.0712], ["Ga", 0.0, 0.5, 0.1142], ["Ga", 0.1667, 0.8333, 0.1142], ["Ga", 0.0, 0.0, 0.1142], ["Ga", 0.1667, 0.3333, 0.1142], ["Ga", 0.3333, 0.6667, 0.1142], ["Ga", 0.3333, 0.1667, 0.1142], ["Ga", 0.5, 0.5, 0.1142], ["Ga", 0.6667, 0.8333, 0.1142], ["Ga", 0.5, 0.0, 0.1142], ["Ga", 0.6667, 0.3333, 0.1142], ["Ga", 0.8333, 0.6667, 0.1142], ["Ga", 0.8333, 0.1667, 0.1142], ["N", 0.1667, 0.6667, 0.1283], ["N", 0.3333, 1.0, 0.1283], ["N", 0.1667, 0.1667, 0.1283], ["N", 0.3333, 0.5, 0.1283], ["N", 0.5, 0.8333, 0.1283], ["N", 0.5, 0.3333, 0.1283], ["N", 0.6667, 0.6667, 0.1283], ["N", 0.8333, 1.0, 0.1283], ["N", 0.6667, 0.1667, 0.1283], ["N", 0.8333, 0.5, 0.1283], ["N", 0.0, 0.8333, 0.1283], ["N", 1.0, 0.3333, 0.1283], ["Ga", 0.1667, 0.6667, 0.1714], ["Ga", 0.3333, 1.0, 0.1714], ["Ga", 0.1667, 0.1667, 0.1714], ["Ga", 0.3333, 0.5, 0.1714], ["Ga", 0.5, 0.8333, 0.1714], ["Ga", 0.5, 0.3333, 0.1714], ["Ga", 0.6667, 0.6667, 0.1714], ["Ga", 0.8333, 1.0, 0.1714], ["Ga", 0.6667, 0.1667, 0.1714], ["Ga", 0.8333, 0.5, 0.1714], ["Ga", 0.0, 0.8333, 0.1714], ["Ga", 1.0, 0.3333, 0.1714], ["N", 0.0, 0.5, 0.1855], ["N", 0.1667, 0.8333, 0.1855], ["N", 0.0, 0.0, 0.1855], ["N", 0.1667, 0.3333, 0.1855], ["N", 0.3333, 0.6667, 0.1855], ["N", 0.3333, 0.1667, 0.1855], ["N", 0.5, 0.5, 0.1855], ["N", 0.6667, 0.8333, 0.1855], ["N", 0.5, 0.0, 0.1855], ["N", 0.6667, 0.3333, 0.1855], ["N", 0.8333, 0.6667, 0.1855], ["N", 0.8333, 0.1667, 0.1855], ["Ga", 0.0, 0.5, 0.2285], ["Ga", 0.1667, 0.8333, 0.2285], ["Ga", 0.0, 0.0, 0.2285], ["Ga", 0.1667, 0.3333, 0.2285], ["Ga", 0.3333, 0.6667, 0.2285], ["Ga", 0.3333, 0.1667, 0.2285], ["Ga", 0.5, 0.5, 0.2285], ["Ga", 0.6667, 0.8333, 0.2285], ["Ga", 0.5, 0.0, 0.2285], ["Ga", 0.6667, 0.3333, 0.2285], ["Ga", 0.8333, 0.6667, 0.2285], ["Ga", 0.8333, 0.1667, 0.2285], ["N", 0.1667, 0.6667, 0.2426], ["N", 0.3333, 1.0, 0.2426], ["N", 0.1667, 0.1667, 0.2426], ["N", 0.3333, 0.5, 0.2426], ["N", 0.5, 0.8333, 0.2426], ["N", 0.5, 0.3333, 0.2426], ["N", 0.6667, 0.6667, 0.2426], ["N", 0.8333, 1.0, 0.2426], ["N", 0.6667, 0.1667, 0.2426], ["N", 0.8333, 0.5, 0.2426], ["N", 0.0, 0.8333, 0.2426], ["N", 1.0, 0.3333, 0.2426], ["H", 0.3333, 1.0, 0.265], ["H", 0.1667, 0.1667, 0.265], ["H", 0.3333, 0.5, 0.265], ["H", 0.5, 0.8333, 0.265], ["H", 0.6667, 0.6667, 0.265], ["H", 0.6667, 0.1667, 0.265], ["H", 0.8333, 0.5, 0.265], ["H", 0.0, 0.8333, 0.265], ["H", 1.0, 0.3333, 0.265], ["O", 0.8002, 0.1337, 0.8443], ["N", 0.6577, 0.8282, 0.9603], ["O", 0.6063, 0.1091, 0.717], ["N", 0.3048, 0.9282, 0.7085], ["Ti", 0.4759, 0.4072, 0.8777], ["O", 0.8568, 0.9437, 0.7178], ["Ti", 0.4734, 0.946, 0.699], ["Sc", 0.295, 0.3127, 0.6855], ["O", 0.7395, 0.4257, 0.8043], ["O", 0.8345, 0.6892, 0.7997], ["O", 0.0609, 0.1073, 0.8438], ["O", 0.8598, 0.1941, 0.658], ["O", 0.6117, 0.8271, 0.8426], ["O", 0.379, 0.5081, 0.7066], ["Ti", 0.5147, 0.0825, 0.8035], ["O", 0.1821, 0.5212, 0.9135], ["Sc", 0.2819, 0.5681, 0.8581], ["Ti", 0.5091, 0.6506, 0.6797], ["N", 0.3057, 0.1529, 0.6607], ["O", 0.8485, 0.3482, 0.7034], ["O", 0.7905, 0.7919, 0.9148], ["O", 0.204, 0.45, 0.7634], ["O", 0.1051, 0.3977, 0.8625], ["Sc", 0.6452, 0.7547, 0.8815], ["Ti", 0.4873, 0.3442, 0.942], ["O", 0.4553, 0.5568, 0.8674], ["O", 0.5735, 0.5869, 0.8099], ["Ti", 0.5149, 0.8372, 0.9364], ["Sc", 0.6618, 0.8101, 0.7384], ["Ti", 0.0819, 0.4866, 0.7881], ["O", 0.4287, 0.9134, 0.8228], ["O", 0.9376, 0.4575, 0.7597], ["O", 0.1722, 0.3492, 0.6563], ["Sc", 0.3231, 0.093, 0.74], ["O", 0.1457, 0.0464, 0.7157], ["O", 0.8122, 0.6496, 0.9585], ["Sc", 0.5363, 0.4879, 0.7314], ["N", 0.9876, 0.4901, 0.9603], ["O", 0.6643, 0.808, 0.6576], ["Sc", 0.2141, 0.78, 0.8237], ["Ti", 0.3148, 0.4782, 0.9345], ["O", 0.8447, 0.1501, 0.9594], ["N", 0.1266, 0.9161, 0.8271], ["O", 0.4159, 0.1612, 0.7888], ["O", 0.4988, 0.9631, 0.9584], ["O", 0.1946, 0.9291, 0.7657], ["O", 0.6448, 0.3343, 0.96], ["O", 0.3794, 0.2705, 0.8502], ["Sc", 0.3843, 0.5306, 0.7929], ["O", 0.1949, 0.6885, 0.8627], ["O", 0.5078, 0.659, 0.9185], ["N", 0.7765, 0.9043, 0.786], ["O", 0.1928, 0.8512, 0.6529], ["Ti", 0.8972, 0.1044, 0.7866], ["O", 0.3267, 0.6675, 0.9578], ["Sc", 0.9788, 0.2021, 0.8663], ["O", 0.6207, 0.4506, 0.912], ["Ti", 0.7805, 0.2883, 0.8245], ["Ti", 0.0243, 0.9304, 0.8584], ["N", 0.628, 0.9276, 0.9013], ["O", 0.4789, 0.4981, 0.6574], ["Ti", 0.294, 0.5858, 0.735], ["Ti", 0.7139, 0.7706, 0.8168], ["O", 0.4962, 0.7987, 0.7132], ["O", 0.3305, 0.175, 0.9581], ["O", 0.9669, 0.3119, 0.8039], ["Sc", 0.1393, 0.7702, 0.737], ["O", 0.0396, 0.6217, 0.8033], ["Ti", 0.6532, 0.6697, 0.9437], ["N", 0.6571, 0.6709, 0.7072], ["O", 0.6927, 0.359, 0.6575], ["N", 0.4885, 0.4947, 0.9609], ["N", 0.595, 0.1828, 0.837], ["N", 0.1758, 0.3346, 0.9569], ["O", 0.0885, 0.9654, 0.8984], ["O", 0.9885, 0.1582, 0.9093], ["O", 0.3606, 0.6898, 0.659], ["O", 0.4062, 0.2874, 0.722], ["Sc", 0.9932, 0.8149, 0.9308], ["O", 0.345, 0.3422, 0.7983], ["Sc", 0.8582, 0.5294, 0.6814], ["Ti", 0.0183, 0.099, 0.7315], ["O", 0.6927, 0.1626, 0.7855], ["Sc", 0.8253, 0.9931, 0.9323], ["Sc", 0.0043, 0.8751, 0.7841], ["O", 0.6974, 0.4548, 0.7461], ["Sc", 0.7009, 0.2032, 0.6757], ["N", 0.1424, 0.8043, 0.9568], ["Sc", 0.0198, 0.5099, 0.8825], ["Sc", 0.1779, 0.6842, 0.6742], ["Sc", 0.8279, 0.587, 0.8372], ["Sc", 0.604, 0.9943, 0.8576], ["O", 0.8834, 0.1587, 0.7492], ["O", 0.4884, 0.6232, 0.7557], ["N", 0.0564, 0.0933, 0.7755], ["Sc", 0.9901, 0.3201, 0.9375], ["O", 0.9969, 0.9894, 0.956], ["O", 0.0099, 0.5119, 0.6561], ["Ti", 0.8437, 0.557, 0.7705], ["N", 0.3453, 0.3398, 0.9127], ["O", 0.0113, 0.9647, 0.6593], ["O", 0.6387, 0.472, 0.8544], ["Ti", 0.1368, 0.6456, 0.9425], ["Sc", 0.7765, 0.265, 0.7441], ["Sc", 0.2252, 0.1497, 0.8144], ["O", 0.874, 0.3557, 0.9083], ["O", 0.1638, 0.5476, 0.7065], ["Sc", 0.8266, 0.8183, 0.6802], ["O", 0.0258, 0.6925, 0.6989], ["N", 0.8339, 0.7889, 0.8521], ["Sc", 0.8087, 0.4653, 0.9329], ["O", 0.9454, 0.7251, 0.7517], ["O", 0.529, 0.0149, 0.6604], ["O", 0.9923, 0.639, 0.9119], ["O", 0.8781, 0.4398, 0.8503], ["O", 0.8302, 0.6628, 0.6565], ["Sc", 0.531, 0.3668, 0.8168], ["Ti", 0.1856, 0.9885, 0.677], ["Sc", 0.1683, 0.1548, 0.9301], ["O", 0.2566, 0.7019, 0.7568], ["O", 0.2562, 0.5819, 0.8147], ["O", 0.1006, 0.2557, 0.7094], ["Sc", 0.0275, 0.3516, 0.6825]]}, "structure_after_r2scan": {"lattice_angstrom": [[9.567, 5.524, 0.0], [-9.567, 5.524, 0.0], [0.0, 0.0, 45.465]], "sites_fractional": [["Ga", 0.0029, 0.5029, 0.6152], ["Ga", 0.172, 0.8399, 0.6127], ["Ga", 0.0061, 0.001, 0.6186], ["Ga", 0.1711, 0.3382, 0.6168], ["Ga", 0.3416, 0.671, 0.6178], ["Ga", 0.3347, 0.1692, 0.6195], ["Ga", 0.5015, 0.5019, 0.6172], ["Ga", 0.6692, 0.8343, 0.6172], ["Ga", 0.5039, 0.0035, 0.6186], ["Ga", 0.6711, 0.3413, 0.617], ["Ga", 0.8356, 0.6693, 0.6161], ["Ga", 0.8422, 0.1723, 0.6177], ["N", 0.1732, 0.6698, 0.6029], ["N", 0.3427, 0.0085, 0.6026], ["N", 0.1682, 0.1688, 0.6035], ["N", 0.3372, 0.5046, 0.6026], ["N", 0.5054, 0.8393, 0.6035], ["N", 0.5013, 0.3352, 0.6039], ["N", 0.6676, 0.6676, 0.6026], ["N", 0.8383, 0.0024, 0.6046], ["N", 0.6717, 0.1709, 0.6044], ["N", 0.8375, 0.5041, 0.6021], ["N", 0.0017, 0.8356, 0.6018], ["N", 0.0043, 0.3374, 0.6023], ["Ga", 0.168, 0.6666, 0.5598], ["Ga", 0.3362, 0.0028, 0.56], ["Ga", 0.1668, 0.1666, 0.5606], ["Ga", 0.3338, 0.5007, 0.5601], ["Ga", 0.5006, 0.8344, 0.5604], ["Ga", 0.4995, 0.3332, 0.5606], ["Ga", 0.6663, 0.6664, 0.56], ["Ga", 0.8344, 0.0004, 0.5608], ["Ga", 0.6672, 0.167, 0.5609], ["Ga", 0.8336, 0.5006, 0.5596], ["Ga", 0.9993, 0.8338, 0.5595], ["Ga", 0.0006, 0.3335, 0.5598], ["N", 0.0, 0.5, 0.5459], ["N", 0.1667, 0.8333, 0.5459], ["N", 0.0, 0.0, 0.5459], ["N", 0.1667, 0.3333, 0.5459], ["N", 0.3333, 0.6667, 0.5459], ["N", 0.3333, 0.1667, 0.5459], ["N", 0.5, 0.5, 0.5459], ["N", 0.6667, 0.8333, 0.5459], ["N", 0.5, 0.0, 0.5459], ["N", 0.6667, 0.3333, 0.5459], ["N", 0.8333, 0.6667, 0.5459], ["N", 0.8333, 0.1667, 0.5459], ["Ga", 0.0, 0.5, 0.5029], ["Ga", 0.1667, 0.8333, 0.5029], ["Ga", 0.0, 0.0, 0.5029], ["Ga", 0.1667, 0.3333, 0.5029], ["Ga", 0.3333, 0.6667, 0.5029], ["Ga", 0.3333, 0.1667, 0.5029], ["Ga", 0.5, 0.5, 0.5029], ["Ga", 0.6667, 0.8333, 0.5029], ["Ga", 0.5, 0.0, 0.5029], ["Ga", 0.6667, 0.3333, 0.5029], ["Ga", 0.8333, 0.6667, 0.5029], ["Ga", 0.8333, 0.1667, 0.5029], ["N", 0.1667, 0.6667, 0.4888], ["N", 0.3333, 1.0, 0.4888], ["N", 0.1667, 0.1667, 0.4888], ["N", 0.3333, 0.5, 0.4888], ["N", 0.5, 0.8333, 0.4888], ["N", 0.5, 0.3333, 0.4888], ["N", 0.6667, 0.6667, 0.4888], ["N", 0.8333, 1.0, 0.4888], ["N", 0.6667, 0.1667, 0.4888], ["N", 0.8333, 0.5, 0.4888], ["N", 0.0, 0.8333, 0.4888], ["N", 1.0, 0.3333, 0.4888], ["Ga", 0.1667, 0.6667, 0.4458], ["Ga", 0.3333, 1.0, 0.4458], ["Ga", 0.1667, 0.1667, 0.4458], ["Ga", 0.3333, 0.5, 0.4458], ["Ga", 0.5, 0.8333, 0.4458], ["Ga", 0.5, 0.3333, 0.4458], ["Ga", 0.6667, 0.6667, 0.4458], ["Ga", 0.8333, 1.0, 0.4458], ["Ga", 0.6667, 0.1667, 0.4458], ["Ga", 0.8333, 0.5, 0.4458], ["Ga", 0.0, 0.8333, 0.4458], ["Ga", 1.0, 0.3333, 0.4458], ["N", 0.0, 0.5, 0.4317], ["N", 0.1667, 0.8333, 0.4317], ["N", 0.0, 0.0, 0.4317], ["N", 0.1667, 0.3333, 0.4317], ["N", 0.3333, 0.6667, 0.4317], ["N", 0.3333, 0.1667, 0.4317], ["N", 0.5, 0.5, 0.4317], ["N", 0.6667, 0.8333, 0.4317], ["N", 0.5, 0.0, 0.4317], ["N", 0.6667, 0.3333, 0.4317], ["N", 0.8333, 0.6667, 0.4317], ["N", 0.8333, 0.1667, 0.4317], ["Ga", 0.0, 0.5, 0.3886], ["Ga", 0.1667, 0.8333, 0.3886], ["Ga", 0.0, 0.0, 0.3886], ["Ga", 0.1667, 0.3333, 0.3886], ["Ga", 0.3333, 0.6667, 0.3886], ["Ga", 0.3333, 0.1667, 0.3886], ["Ga", 0.5, 0.5, 0.3886], ["Ga", 0.6667, 0.8333, 0.3886], ["Ga", 0.5, 0.0, 0.3886], ["Ga", 0.6667, 0.3333, 0.3886], ["Ga", 0.8333, 0.6667, 0.3886], ["Ga", 0.8333, 0.1667, 0.3886], ["N", 0.1667, 0.6667, 0.3745], ["N", 0.3333, 1.0, 0.3745], ["N", 0.1667, 0.1667, 0.3745], ["N", 0.3333, 0.5, 0.3745], ["N", 0.5, 0.8333, 0.3745], ["N", 0.5, 0.3333, 0.3745], ["N", 0.6667, 0.6667, 0.3745], ["N", 0.8333, 1.0, 0.3745], ["N", 0.6667, 0.1667, 0.3745], ["N", 0.8333, 0.5, 0.3745], ["N", 0.0, 0.8333, 0.3745], ["N", 1.0, 0.3333, 0.3745], ["H", 0.3333, 1.0, 0.3521], ["H", 0.1667, 0.1667, 0.3521], ["H", 0.3333, 0.5, 0.3521], ["H", 0.5, 0.8333, 0.3521], ["H", 0.6667, 0.6667, 0.3521], ["H", 0.6667, 0.1667, 0.3521], ["H", 0.8333, 0.5, 0.3521], ["H", 0.0, 0.8333, 0.3521], ["H", 1.0, 0.3333, 0.3521], ["Ga", 0.9954, 0.4962, 0.0014], ["Ga", 0.1626, 0.8294, 0.9976], ["Ga", 0.9963, 0.9959, 0.9984], ["Ga", 0.1641, 0.3309, 0.9987], ["Ga", 0.3299, 0.6654, 0.0002], ["Ga", 0.3282, 0.162, 0.9993], ["Ga", 0.4937, 0.4961, 0.0024], ["Ga", 0.6628, 0.8326, 0.0022], ["Ga", 0.4958, 0.9946, 0.9984], ["Ga", 0.6608, 0.3292, 0.0008], ["Ga", 0.8298, 0.6616, 0.0003], ["Ga", 0.8302, 0.1619, 0.0002], ["N", 0.164, 0.665, 0.0144], ["N", 0.3301, 0.9966, 0.0127], ["N", 0.1621, 0.1624, 0.0131], ["N", 0.3276, 0.4981, 0.0146], ["N", 0.4954, 0.8305, 0.0149], ["N", 0.4937, 0.3279, 0.0148], ["N", 0.6644, 0.6642, 0.0146], ["N", 0.8328, 0.9974, 0.0144], ["N", 0.6627, 0.1622, 0.0132], ["N", 0.8276, 0.4959, 0.0147], ["N", 0.9963, 0.8304, 0.0132], ["N", 0.997, 0.3287, 0.0143], ["Ga", 0.1668, 0.6671, 0.0569], ["Ga", 0.3329, 0.9993, 0.0562], ["Ga", 0.166, 0.1662, 0.0564], ["Ga", 0.3318, 0.4999, 0.0572], ["Ga", 0.4989, 0.833, 0.0574], ["Ga", 0.4989, 0.3321, 0.0574], ["Ga", 0.6669, 0.6665, 0.0574], ["Ga", 0.8343, 0.0001, 0.0572], ["Ga", 0.666, 0.1656, 0.0566], ["Ga", 0.8327, 0.4997, 0.0574], ["Ga", 0.0, 0.8334, 0.0564], ["Ga", 0.0001, 0.3327, 0.0569], ["N", 0.0, 0.5, 0.0712], ["N", 0.1667, 0.8333, 0.0712], ["N", 0.0, 0.0, 0.0712], ["N", 0.1667, 0.3333, 0.0712], ["N", 0.3333, 0.6667, 0.0712], ["N", 0.3333, 0.1667, 0.0712], ["N", 0.5, 0.5, 0.0712], ["N", 0.6667, 0.8333, 0.0712], ["N", 0.5, 0.0, 0.0712], ["N", 0.6667, 0.3333, 0.0712], ["N", 0.8333, 0.6667, 0.0712], ["N", 0.8333, 0.1667, 0.0712], ["Ga", 0.0, 0.5, 0.1142], ["Ga", 0.1667, 0.8333, 0.1142], ["Ga", 0.0, 0.0, 0.1142], ["Ga", 0.1667, 0.3333, 0.1142], ["Ga", 0.3333, 0.6667, 0.1142], ["Ga", 0.3333, 0.1667, 0.1142], ["Ga", 0.5, 0.5, 0.1142], ["Ga", 0.6667, 0.8333, 0.1142], ["Ga", 0.5, 0.0, 0.1142], ["Ga", 0.6667, 0.3333, 0.1142], ["Ga", 0.8333, 0.6667, 0.1142], ["Ga", 0.8333, 0.1667, 0.1142], ["N", 0.1667, 0.6667, 0.1283], ["N", 0.3333, 1.0, 0.1283], ["N", 0.1667, 0.1667, 0.1283], ["N", 0.3333, 0.5, 0.1283], ["N", 0.5, 0.8333, 0.1283], ["N", 0.5, 0.3333, 0.1283], ["N", 0.6667, 0.6667, 0.1283], ["N", 0.8333, 1.0, 0.1283], ["N", 0.6667, 0.1667, 0.1283], ["N", 0.8333, 0.5, 0.1283], ["N", 0.0, 0.8333, 0.1283], ["N", 1.0, 0.3333, 0.1283], ["Ga", 0.1667, 0.6667, 0.1714], ["Ga", 0.3333, 1.0, 0.1714], ["Ga", 0.1667, 0.1667, 0.1714], ["Ga", 0.3333, 0.5, 0.1714], ["Ga", 0.5, 0.8333, 0.1714], ["Ga", 0.5, 0.3333, 0.1714], ["Ga", 0.6667, 0.6667, 0.1714], ["Ga", 0.8333, 1.0, 0.1714], ["Ga", 0.6667, 0.1667, 0.1714], ["Ga", 0.8333, 0.5, 0.1714], ["Ga", 0.0, 0.8333, 0.1714], ["Ga", 1.0, 0.3333, 0.1714], ["N", 0.0, 0.5, 0.1855], ["N", 0.1667, 0.8333, 0.1855], ["N", 0.0, 0.0, 0.1855], ["N", 0.1667, 0.3333, 0.1855], ["N", 0.3333, 0.6667, 0.1855], ["N", 0.3333, 0.1667, 0.1855], ["N", 0.5, 0.5, 0.1855], ["N", 0.6667, 0.8333, 0.1855], ["N", 0.5, 0.0, 0.1855], ["N", 0.6667, 0.3333, 0.1855], ["N", 0.8333, 0.6667, 0.1855], ["N", 0.8333, 0.1667, 0.1855], ["Ga", 0.0, 0.5, 0.2285], ["Ga", 0.1667, 0.8333, 0.2285], ["Ga", 0.0, 0.0, 0.2285], ["Ga", 0.1667, 0.3333, 0.2285], ["Ga", 0.3333, 0.6667, 0.2285], ["Ga", 0.3333, 0.1667, 0.2285], ["Ga", 0.5, 0.5, 0.2285], ["Ga", 0.6667, 0.8333, 0.2285], ["Ga", 0.5, 0.0, 0.2285], ["Ga", 0.6667, 0.3333, 0.2285], ["Ga", 0.8333, 0.6667, 0.2285], ["Ga", 0.8333, 0.1667, 0.2285], ["N", 0.1667, 0.6667, 0.2426], ["N", 0.3333, 1.0, 0.2426], ["N", 0.1667, 0.1667, 0.2426], ["N", 0.3333, 0.5, 0.2426], ["N", 0.5, 0.8333, 0.2426], ["N", 0.5, 0.3333, 0.2426], ["N", 0.6667, 0.6667, 0.2426], ["N", 0.8333, 1.0, 0.2426], ["N", 0.6667, 0.1667, 0.2426], ["N", 0.8333, 0.5, 0.2426], ["N", 0.0, 0.8333, 0.2426], ["N", 1.0, 0.3333, 0.2426], ["H", 0.3333, 1.0, 0.265], ["H", 0.1667, 0.1667, 0.265], ["H", 0.3333, 0.5, 0.265], ["H", 0.5, 0.8333, 0.265], ["H", 0.6667, 0.6667, 0.265], ["H", 0.6667, 0.1667, 0.265], ["H", 0.8333, 0.5, 0.265], ["H", 0.0, 0.8333, 0.265], ["H", 1.0, 0.3333, 0.265], ["O", 0.7912, 0.1388, 0.8462], ["N", 0.6579, 0.8303, 0.9603], ["O", 0.6044, 0.1134, 0.7177], ["N", 0.3032, 0.9311, 0.7078], ["Ti", 0.4722, 0.4084, 0.8777], ["O", 0.8564, 0.9468, 0.7179], ["Ti", 0.4741, 0.9513, 0.6991], ["Sc", 0.2942, 0.3175, 0.6862], ["O", 0.7355, 0.4323, 0.8049], ["O", 0.836, 0.6966, 0.7998], ["O", 0.0541, 0.1092, 0.8427], ["O", 0.8615, 0.2016, 0.6582], ["O", 0.6116, 0.8314, 0.8429], ["O", 0.3778, 0.5138, 0.707], ["Ti", 0.5053, 0.087, 0.8044], ["O", 0.1865, 0.5306, 0.9122], ["Sc", 0.2764, 0.57, 0.8614], ["Ti", 0.5082, 0.6535, 0.6801], ["N", 0.3045, 0.1569, 0.6607], ["O", 0.8479, 0.3526, 0.7041], ["O", 0.7878, 0.7917, 0.9148], ["O", 0.2018, 0.4656, 0.7649], ["O", 0.0986, 0.3984, 0.8628], ["Sc", 0.6422, 0.7555, 0.8812], ["Ti", 0.4845, 0.3452, 0.942], ["O", 0.4515, 0.5585, 0.8675], ["O", 0.5744, 0.594, 0.8097], ["Ti", 0.5133, 0.8384, 0.9366], ["Sc", 0.6624, 0.816, 0.7387], ["Ti", 0.0756, 0.4823, 0.7905], ["O", 0.426, 0.9164, 0.8234], ["O", 0.9339, 0.4543, 0.7612], ["O", 0.1708, 0.3533, 0.6568], ["Sc", 0.3195, 0.0952, 0.7395], ["O", 0.1453, 0.0522, 0.7151], ["O", 0.8101, 0.6507, 0.9585], ["Sc", 0.5342, 0.4924, 0.7327], ["N", 0.9869, 0.4908, 0.9601], ["O", 0.6646, 0.8092, 0.6578], ["Sc", 0.2125, 0.7785, 0.8244], ["Ti", 0.3133, 0.4803, 0.9347], ["O", 0.8425, 0.1498, 0.9597], ["N", 0.1255, 0.9187, 0.8271], ["O", 0.407, 0.1673, 0.7898], ["O", 0.4971, 0.9637, 0.9586], ["O", 0.1959, 0.9301, 0.7649], ["O", 0.6423, 0.3366, 0.9604], ["O", 0.3744, 0.274, 0.8498], ["Sc", 0.3846, 0.5451, 0.7943], ["O", 0.1885, 0.692, 0.8635], ["O", 0.506, 0.6616, 0.9187], ["N", 0.7745, 0.91, 0.7861], ["O", 0.1912, 0.8558, 0.6525], ["Ti", 0.9017, 0.1075, 0.7866], ["O", 0.3227, 0.6657, 0.9581], ["Sc", 0.9731, 0.2028, 0.8665], ["O", 0.6155, 0.4445, 0.9116], ["Ti", 0.7711, 0.2875, 0.8253], ["Ti", 0.0247, 0.9364, 0.858], ["N", 0.6225, 0.9276, 0.9017], ["O", 0.4769, 0.5004, 0.6577], ["Ti", 0.3003, 0.5997, 0.7359], ["Ti", 0.7162, 0.7766, 0.8167], ["O", 0.5008, 0.8049, 0.7124], ["O", 0.3285, 0.1759, 0.9579], ["O", 0.9604, 0.3058, 0.8052], ["Sc", 0.1413, 0.7683, 0.7367], ["O", 0.0381, 0.6255, 0.8026], ["Ti", 0.6521, 0.6727, 0.9436], ["N", 0.6566, 0.6732, 0.7077], ["O", 0.6957, 0.3625, 0.6573], ["N", 0.4874, 0.4966, 0.9606], ["N", 0.5863, 0.1889, 0.8375], ["N", 0.1725, 0.3364, 0.9566], ["O", 0.0868, 0.9688, 0.8986], ["O", 0.9852, 0.1589, 0.9094], ["O", 0.3583, 0.6913, 0.6588], ["O", 0.4041, 0.2919, 0.7223], ["Sc", 0.991, 0.8156, 0.9308], ["O", 0.3425, 0.3547, 0.7986], ["Sc", 0.8586, 0.5342, 0.6819], ["Ti", 0.0175, 0.1036, 0.7314], ["O", 0.6827, 0.1693, 0.7864], ["Sc", 0.8246, 0.9943, 0.9326], ["Sc", 0.0089, 0.8774, 0.7837], ["O", 0.6978, 0.4602, 0.7467], ["Sc", 0.7013, 0.2073, 0.6762], ["N", 0.1429, 0.8056, 0.9565], ["Sc", 0.0136, 0.5115, 0.8826], ["Sc", 0.1799, 0.6924, 0.6742], ["Sc", 0.8251, 0.5918, 0.8374], ["Sc", 0.5965, 0.9939, 0.8578], ["O", 0.8792, 0.1589, 0.7498], ["O", 0.4884, 0.6303, 0.7562], ["N", 0.0591, 0.0963, 0.7746], ["Sc", 0.9852, 0.3181, 0.9377], ["O", 0.9949, 0.9896, 0.9562], ["O", 0.0121, 0.518, 0.6566], ["Ti", 0.8443, 0.5592, 0.7714], ["N", 0.3414, 0.3426, 0.9127], ["O", 0.0091, 0.967, 0.6591], ["O", 0.6351, 0.4779, 0.8546], ["Ti", 0.1346, 0.6463, 0.9423], ["Sc", 0.7731, 0.2672, 0.7448], ["Sc", 0.226, 0.1604, 0.8142], ["O", 0.8707, 0.3565, 0.9084], ["O", 0.165, 0.5642, 0.7083], ["Sc", 0.8261, 0.819, 0.6807], ["O", 0.0246, 0.7021, 0.6982], ["N", 0.8334, 0.7948, 0.8522], ["Sc", 0.8049, 0.4657, 0.9331], ["O", 0.9487, 0.7249, 0.7519], ["O", 0.5303, 0.0195, 0.6605], ["O", 0.9881, 0.6397, 0.9124], ["O", 0.8738, 0.4445, 0.8503], ["O", 0.8281, 0.6636, 0.6563], ["Sc", 0.5279, 0.3763, 0.8167], ["Ti", 0.1839, 0.9922, 0.6767], ["Sc", 0.1661, 0.1552, 0.9297], ["O", 0.283, 0.7286, 0.7562], ["O", 0.2507, 0.586, 0.8169], ["O", 0.1015, 0.2649, 0.7104], ["Sc", 0.0285, 0.3594, 0.6833]]}, "definitions": "The barrier for holes is the channel's valence edge less the insulator's, and that for electrons is the insulator's conduction edge less the channel's. By our own rule, the glass's valence edge passes over one filled level for every 20 anions, which in oxides usually puts it 0.2 to 0.7 eV under the highest, and with nitrogen can put it further. Its conduction edge passes over up to as many empty levels that are spread over fewer than ten atoms.", "run_times": ["r²SCAN and HSE06 on the channel's crystal (4 atoms): 11 s on 16 vCPUs (Intel Xeon).", "melt, quench and vibrations of the glass with PET-MAD, 6 runs (107 atoms): 1,372 to 1,463 s each on 4 vCPUs (Intel Xeon).", "r²SCAN relaxation of the glass in the DFT code, 6 runs (107 atoms): 263 to 483 s each on 16 vCPUs (AMD EPYC, Intel Xeon).", "levels of the glass in the DFT code, once with HSE06 and twice with dielectric-dependent PBE0, 6 runs (107 atoms): 441 to 778 s each on 16 vCPUs (Intel Xeon).", "melt and quench of the insulator on the channel with PET-MAD, 10 runs (291 atoms): 574 to 1,604 s each on 16 vCPUs (AMD EPYC, Intel Xeon).", "r²SCAN relaxation of the stack in the DFT code, 10 runs (381 atoms): 339 to 1,363 s each on 16 vCPUs (Intel Xeon)."]}